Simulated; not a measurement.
{"series": "Mn on Al's site in Al2O3, at each charge, as a scatterer of heat", "what_changes": "the charge", "about": "These values are gathered from the members' own records, and the series may have further members that aren't given here. A pair of members is compared in the methods that have both. The methods disagree on it if two put it in opposite orders, each by more than any stated margin, and it's otherwise too close to tell if one is within that margin. Signs are counted likewise. A percentage is null where the mean size is within the margin. Agreement between methods doesn't show that they're right.", "quantities": [{"quantity": "the thermal resistivity that 1e20 defects per cm³ add at 300 K, in m K/kW", "methods_and_checks": ["Each value is from VASP's force constants in that method, our T-matrix for one defect, and phono3py's Boltzmann equation, with our own sum over the three lowest branches. HSE06 and PBEsol take part of their force constants from r²SCAN, so the three aren't independent. Scattering by free carriers is left out, and for dopants that give them the measured added resistivity is typically four times r²SCAN's. For other impurities r²SCAN's is typically off by a factor of 1.6, either way. Both missed our pass mark of 1.5. Defects nearly always lower the conductivity, so the tally of signs says little here."], "members": [{"member": "a charge of +1", "r²SCAN": 2.25, "HSE06": 2.23, "PBEsol": 2.46}, {"member": "a charge of −1", "r²SCAN": 5.77, "HSE06": 5.66, "PBEsol": 6.24}], "agreement": {"all methods": {"on_each_member's_sign": {"agree": 2, "disagree": 0}, "on_each_pair's_order": {"agree": 1, "disagree": 0}}, "HSE06 against r²SCAN": {"on_each_member's_sign": {"agree": 2, "disagree": 0}, "on_each_pair's_order": {"agree": 1, "disagree": 0}, "mean_difference": -0.065, "mean_absolute_difference_as_percent_of_the_mean_size": 1.6, "mean_absolute_difference_in_changes_between_members_as_percent_of_their_mean_size": 2.6}, "PBEsol against r²SCAN": {"on_each_member's_sign": {"agree": 2, "disagree": 0}, "on_each_pair's_order": {"agree": 1, "disagree": 0}, "mean_difference": 0.34, "mean_absolute_difference_as_percent_of_the_mean_size": 8.5, "mean_absolute_difference_in_changes_between_members_as_percent_of_their_mean_size": 7.4}}}, {"quantity": "the fall in the conductivity, as a mean over directions, at 300 K with 1e20 defects per cm³, in per cent", "methods_and_checks": ["Each value is from VASP's force constants in that method, our T-matrix for one defect, and phono3py's Boltzmann equation, with our own sum over the three lowest branches. HSE06 and PBEsol take part of their force constants from r²SCAN, so the three aren't independent. Scattering by free carriers is left out, and for dopants that give them the measured added resistivity is typically four times r²SCAN's. For other impurities r²SCAN's is typically off by a factor of 1.6, either way. Both missed our pass mark of 1.5. Defects nearly always lower the conductivity, so the tally of signs says little here."], "members": [{"member": "a charge of +1", "r²SCAN": 8.0, "HSE06": 7.6, "PBEsol": 8.1}, {"member": "a charge of −1", "r²SCAN": 18.3, "HSE06": 17.2, "PBEsol": 18.3}], "agreement": {"margin": 1.0, "all methods": {"on_each_member's_sign": {"agree": 2, "disagree": 0}, "on_each_pair's_order": {"agree": 1, "disagree": 0}}, "HSE06 against r²SCAN": {"on_each_member's_sign": {"agree": 2, "disagree": 0}, "on_each_pair's_order": {"agree": 1, "disagree": 0}, "mean_difference": -0.75, "mean_absolute_difference_as_percent_of_the_mean_size": 5.7, "mean_absolute_difference_in_changes_between_members_as_percent_of_their_mean_size": 6.8}, "PBEsol against r²SCAN": {"on_each_member's_sign": {"agree": 2, "disagree": 0}, "on_each_pair's_order": {"agree": 1, "disagree": 0}, "mean_difference": 0.05, "mean_absolute_difference_as_percent_of_the_mean_size": 0.4, "mean_absolute_difference_in_changes_between_members_as_percent_of_their_mean_size": 1.0}}}, {"quantity": "the guest's mean stiffness against being moved alone, as a change in per cent from that of the atom that it replaces", "methods_and_checks": ["Each value is from VASP's force constants in that method, our T-matrix for one defect, and phono3py's Boltzmann equation, with our own sum over the three lowest branches. HSE06 and PBEsol take part of their force constants from r²SCAN, so the three aren't independent. Scattering by free carriers is left out, and for dopants that give them the measured added resistivity is typically four times r²SCAN's. For other impurities r²SCAN's is typically off by a factor of 1.6, either way. Both missed our pass mark of 1.5."], "members": [{"member": "a charge of +1", "r²SCAN": 52.0, "HSE06": 57.0, "PBEsol": 49.0}, {"member": "a charge of −1", "r²SCAN": -25.0, "HSE06": -23.0, "PBEsol": -30.0}], "agreement": {"margin": 2.0, "all methods": {"on_each_member's_sign": {"agree": 2, "disagree": 0}, "on_each_pair's_order": {"agree": 1, "disagree": 0}}, "HSE06 against r²SCAN": {"on_each_member's_sign": {"agree": 2, "disagree": 0}, "on_each_pair's_order": {"agree": 1, "disagree": 0}, "mean_difference": 3.5, "mean_absolute_difference_as_percent_of_the_mean_size": 9.1, "mean_absolute_difference_in_changes_between_members_as_percent_of_their_mean_size": 3.9}, "PBEsol against r²SCAN": {"on_each_member's_sign": {"agree": 2, "disagree": 0}, "on_each_pair's_order": {"agree": 1, "disagree": 0}, "mean_difference": -4.0, "mean_absolute_difference_as_percent_of_the_mean_size": 10.4, "mean_absolute_difference_in_changes_between_members_as_percent_of_their_mean_size": 2.6}}}]}